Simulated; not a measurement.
{"formula": "CeO2", "space_group": "Fm-3m", "property": "point defect", "of": {"defect": "Nb on Ce's site"}, "method": {"name": "HSE06 supercell at one k-point, with the atoms relaxed from where r²SCAN left them after a search in PBEsol, and corrected for its size, with r²SCAN's changes of energy in a larger supercell of 117 atoms", "program": "VASP 6.6.1, with our DFT code for the band gap and the permittivities, and pydefect 0.10.1 for the correction", "known_error": "Twenty donors' levels were 0.13 eV from measured ones on average, but the eight deeper than 0.1 eV were 0.3 off and the worst 1.2; those tests had no larger supercell and no relaxation in the hybrid."}, "notes": ["Charges from +2 to −1 were calculated, in a supercell of 60 atoms whose images lie 10.2 Å apart. There, at one mean-value k-point, away from Γ, VASP relaxed nine defect structures with PBEsol, and then, with r²SCAN, the best at each charge that the defect held. A relaxation stops, often at its first step in the second functional, once it is predicted to gain under 4 meV more in the first or 8 meV in the second, and that gain is counted. One that runs out of steps may have up to 50 meV left. The size correction (after Kumagai and Oba) uses a static permittivity of 29.", "The remaining notes are on the crystal's structure and ground state.", "The gap in r²SCAN is typically 20 to 30% too narrow, by our tests."], "caution": "Some of these results are doubtful; see the notes after them.", "values": {"host_band_gap_eV": 3.51, "stable_charges": null, "transition_levels": [{"charges": "+1/0", "above_valence_band_eV": null, "below_conduction_band_eV": null}]}, "structure": {"cell": {"a": 5.438}, "sites": [["Ce", "4a", 0, 0, 0], ["O", "8c", 0.25, 0.25, 0.25]], "relaxed_in": "r²SCAN", "starting_structure": "a measured one from the Crystallography Open Database"}, "ground_state": {"method": "r²SCAN", "program": "our DFT code", "energy_above_hull_meV_per_atom": 0, "magnetic_order": "none"}, "notes_on_the_results": {"notes": ["VASP then relaxed the perfect cell and three of the defect's structures in HSE06, on the same lattice. The perfect cell's atoms hardly moved. The valence-band top is the perfect cell's highest level, moved by r²SCAN's step from its k-point to the true top, and the gap of 3.5 eV is HSE06's by our DFT code.", "The study in r²SCAN has these doubts. At a charge of +2 the last hole lies on the host, is repelled by the defect, and is bound by less than the valence-band top moves from r²SCAN to HSE06, so that charge isn't counted. An electron traps itself beside it by 0.36 eV, and in the perfect crystal by 0.26 eV, so the defect hardly binds it, and the energy and levels at a charge of 0 aren't counted. Whether a charge more positive than +1 is stable isn't known, since that turns on an energy that this method can't give. The hybrid started only from its structures, so a level beside a charge of 0 isn't settled here either.", "A charge of +2 isn't counted, since in r²SCAN the last carrier at +2 lies on the host, and is repelled by the defect.", "With r²SCAN, VASP also relaxed the states that are stable or nearly so in a larger supercell, of 117 atoms whose images lie 12.8 Å apart, and corrected them likewise. That changed their energies by +0.07 eV at +2, +0.03 eV at +1 and +0.11 eV at 0. HSE06 wasn't run in that cell, and its energies at those charges are given the same changes.", "As the Fermi level rises through the gap, the defect's charge seems to go from +2 to +1, then 0. (+2/+1) isn't settled, and came out 0.53 eV above the valence-band top and 2.98 eV below the conduction-band bottom. (+1/0) isn't settled, and came out 3.03 eV above the valence-band top and 0.48 eV below the conduction-band bottom. No negative state was found to be stable in the gap (but no starting structure put a second electron into the first one's distortion).", "Counting from the valence-band top, the study from r²SCAN's energies, in the same gap, has (+2/+1) at 0.51 eV; (+1/0) at 3.16 eV. That study's energy at a charge of 0 isn't plain r²SCAN's, whose self-interaction tends to spread a carrier. The trapped electron's energy is taken from its orbital, as calculated in the same structure without that carrier. Not all of that study's levels are settled.", "At a charge of +1, it has 4 O at 1.93 Å, where Ce had 8 O at 2.35 Å (of which 4 O are now 2.61 to 2.68 Å away). At a charge of 0, with one unpaired electron and 88% of the atoms' spin on one Ce, it has 4 O at 1.92 Å, where Ce had 8 O at 2.35 Å (of which 4 O are now 2.63 Å away). At a charge of +2, with one unpaired electron and 60% of the atoms' spin on one O, it has 6 O at 1.94 to 2.49 Å, where Ce had 8 O at 2.35 Å (of which 2 O are now 2.59 to 2.75 Å away).", "The defect's own relaxation in HSE06 gained 0.09 eV at +2, 0.10 eV at +1 and 0.12 eV at 0. With self-interaction taken out, the study in r²SCAN traps an electron 0.36 eV from the conduction-band bottom, at a charge of 0. Methods can differ by half an eV or more on such a carrier, even on one structure.", "The following capture's numbers are only for information, and aren't settled, since one of its two states isn't counted as stable. At a charge of +2 the defect can capture an electron from the conduction-band bottom, which frees 2.98 eV. The atoms then move, by 3.0 amu^½ Å in mass-weighted distance, and give 1.02 eV to phonons, so the emission peaks at 1.97 eV. Of that relaxation, 0.18 eV is the correction for the cell's size, mostly for the ions' polarisation beyond it. The motion and its forces are only those within the cell. By the forces that set off that motion, the phonons' mean energy is 46 meV, and so the Huang–Rhys factor is 22. That makes the band 0.51 eV wide at half its height in the cold, and 0.60 eV at 300 K. The two states' parabolas cross 0.95 eV up, which is the classical barrier to capture without light. Any error in HSE06's gap passes into these energies.", "Where Nb has a partly filled d or f shell, its levels are less sure, since its starting structures and spins are r²SCAN's, and a hybrid too can misplace such a shell. Much of the conduction-band bottom lies on Ce, whose 4f levels r²SCAN misplaces, so the defect's levels are less sure than usual. At a charge of −1 the extra electrons spread widely from each of the search's usual starting structures that settled in PBEsol, whose conduction band lies too low. A DX centre isn't ruled out.", "Places off the site weren't searched at a charge of +1, and so small an ion may lie lower at one. Only the nearest neighbours are listed, so longer bonds may be left out.", "HSE06 often makes so wide a gap too narrow, by a few tenths of an eV or, in the widest, by over 2 eV, so levels may lie further from one edge or both than is given, and one just inside the true gap may be missed."]}, "run_times": {"this_property": ["Our DFT code, r²SCAN single point (3 atoms, 6×6×6 k-mesh): 2 s on 4 vCPUs (AMD EPYC).", "Our DFT code, HSE06 single point with band energies (3 atoms, 6×6×6 k-mesh, bands at 4 k-points): 15 s on 16 vCPUs (AMD EPYC).", "Our DFT code, r²SCAN single point with band energies (3 atoms, 432 k-points, bands at 4 k-points): 3 s on 4 vCPUs (AMD EPYC).", "Our DFT code, r²SCAN DFPT Γ-point phonons, permittivity and Born charges with their ground state (3 atoms, 7×7×7 k-mesh, 8×8×8 k-mesh for the field's response in a reduced basis, 12×12×12 k-mesh for the sum of the electric susceptibility): 41 s on 4 vCPUs (AMD EPYC).", "pydefect, finite-size charge corrections, 21 runs: 2 to 4 s each on 4 vCPUs, summing to 51 s.", "Its runs, timed or not, include those on the perfect crystal, and the semilocal search for the defect's structures."]}}